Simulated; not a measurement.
{"material": "amorphous SiO₂/largely crystalline HfO₂ with an oxide layer of 50% Mg and 50% Sr", "family": "dipole layers between amorphous silica and largely crystalline hafnia", "design": {"dopant": "Mg", "codopant": "Sr", "share": 50}, "added_cations_1e14_per_cm2": {"Mg": 3.63, "Sr": 3.63}, "method": "Learned potentials made this structure. NEP89 quenched the two films, and PET-MAD relaxed them, and then, with every mass set to 25 u, melted the middle of the stack at 5000 K, held it at 3200 K for 4.5 ps, cooled it to 1400 K in 9 ps and then to 100 K, and relaxed it. r²SCAN at 500 eV (PAW, Γ point, dipole correction) then relaxed it for up to 12 steps, towards 0.12 eV/Å. Atoms tagged 0 stayed where the potentials put them, and those tagged 2 moved as one body. The undoped stacks' and crystalline oxides' values were calculated beforehand in the DFT code, with the same PAW files. A threshold shift is the vacuum step of a blank, which is the same stack with a layer of HfO₂, less this stack's.", "check_against_measurements": "This method missed its check: for six elements, differences between mean shifts were 0.32 V off, where 0.25 was allowed and predicting no change gives 0.44. That supports a large change's direction, and not its size. The other quantities are unchecked. Measured with Sr alone, in other stacks: the most negative of five caps of unknown dose (Kirsch et al., Applied Physics Letters, 2008), whose shifts were 0.25 to 0.6 V in size (Sivasubramani et al., VLSI Symposium 2007).", "limits": "There is no silicon channel, gate metal or fixed charge, and the layer was put at the interface by hand. The potentials have no explicit long-range electrostatics. PET-MAD's energies favour large dipoles more than r²SCAN's do, so it probably exaggerates differences between layers. The slab's free faces can set its gap. The melt's height is fixed by an assumed volume for each oxide, which the added thickness mostly repeats.", "note": "This is one small glass. Its step scatters from glass to glass by 0.6 to 1.2 V, depending on the layer, so only the mean of many is a prediction. A state's shares are as the DFT code divides it among the atoms, and another division would give other shares.", "zero_of_the_shifts": "The blank only adds HfO₂ to HfO₂, which should shift nothing, yet its vacuum step lies 0.26 ± 0.05 V from that of the stack with no layer, for an unknown cause. So the zero of these shifts is unsure by about that much, and those from the blank were mostly more negative than the measured ones.", "threshold_shift_of_all_cells_V": {"mean": -0.717, "standard_error": 0.08, "cells": 128, "mean_from_the_stack_with_no_layer": -0.452}, "r2SCAN": {"vacuum_step_hafnia_less_silica_eV": -2.029, "slab_gap_eV": 3.343, "highest_filled_state_shares": {"O": 0.92, "Si": 0.01, "Hf": 0.0, "Mg": 0.02, "Sr": 0.05}, "lowest_empty_state_shares": {"O": 0.39, "Si": 0.0, "Hf": 0.61, "Mg": 0.0, "Sr": 0.0}, "threshold_shift_V": 0.436, "largest_force_left_eV_per_angstrom": 0.074, "dopants": {"Mg": {"effective_coordination_number": 4.21, "oxygen_bond_angstrom": 1.978, "share_of_its_oxygens_on_Si": 0.44, "share_of_its_oxygens_on_Hf": 0.56}, "Sr": {"effective_coordination_number": 4.77, "oxygen_bond_angstrom": 2.509, "share_of_its_oxygens_on_Si": 0.53, "share_of_its_oxygens_on_Hf": 0.47}}, "Si_O_Si_bridges": 44, "oxygens_on_one_Si": 8, "O_O_bonds": 0}, "structure_from_the_learned_potentials": {"cell_angstrom": [10.5, 10.5, 28.0], "elements": "O O O Si O Si O Si O O O Si Si O Si O Si O O Si O O O Si Si O O O Si Si O Si O Si O Si O Si O Si O O Si O Si O O O O Si O O O O O O O O O O Si O Si O Si O O O O O Si O O O O O Hf O Hf Hf Hf Hf O O O O Hf O O Hf O O Hf O O Hf O O Hf O O O Hf O O O O Hf O Hf Hf O O O Hf O Hf O Hf O Hf O O Hf O O O O O O O O O O Hf Hf O Hf O Hf O O Hf O Mg O O Sr O Mg Sr Mg O Sr Sr O O O O Mg", "tags": "0001011001011100000101101101110001101010100110110100101011000011010100011111211122112121222222122211211121212212221112121112222121121121221221121111111111111111", "positions_angstrom": [[5.747, 2.725, 7.454], [1.735, 3.892, 5.485], [0.318, 4.396, 7.632], [6.299, 3.057, 8.943], [6.294, 5.914, 7.314], [5.014, 3.844, 11.503], [0.88, 2.641, 11.862], [0.259, 4.372, 6.004], [9.318, 0.576, 5.224], [10.116, 5.03, 10.368], [5.131, 6.697, 5.218], [9.993, 8.674, 11.19], [0.748, 4.838, 9.165], [3.027, 1.428, 11.075], [8.843, 1.992, 5.884], [10.344, 5.91, 5.601], [7.461, 5.685, 8.416], [9.013, 8.357, 5.864], [1.593, 8.544, 7.588], [5.698, 9.384, 11.344], [6.5, 4.325, 5.263], [5.502, 9.073, 9.765], [9.934, 9.828, 12.32], [5.953, 2.95, 5.865], [1.545, 7.967, 9.073], [6.276, 7.931, 11.916], [3.918, 0.04, 8.45], [1.837, 3.734, 9.7], [9.891, 5.756, 11.857], [4.209, 8.961, 8.796], [9.634, 3.344, 5.394], [9.035, 6.769, 6.066], [1.346, 0.962, 8.256], [3.233, 0.538, 12.47], [4.322, 9.794, 12.095], [6.416, 5.857, 5.685], [0.52, 8.848, 9.945], [2.049, 9.017, 6.105], [6.88, 1.813, 9.797], [10.226, 0.905, 8.287], [6.986, 6.458, 9.741], [4.352, 7.884, 7.557], [3.193, 3.701, 6.213], [1.383, 6.358, 9.081], [7.491, 7.175, 11.075], [0.735, 9.336, 5.248], [3.021, 8.302, 9.736], [3.362, 3.817, 11.833], [9.304, 1.963, 7.453], [7.0, 1.627, 11.418], [8.743, 6.346, 7.638], [9.842, 10.011, 7.56], [8.279, 6.119, 12.024], [4.4, 3.028, 5.3], [8.508, 8.354, 10.636], [3.531, 5.275, 6.694], [5.178, 3.81, 9.872], [5.708, 2.439, 12.025], [7.236, 1.981, 5.549], [2.794, 10.474, 6.213], [9.833, 9.723, 5.96], [7.792, 6.409, 5.11], [2.23, 2.879, 11.052], [8.291, 1.947, 12.29], [3.943, 6.858, 6.321], [9.785, 0.954, 9.792], [7.516, 4.09, 8.733], [10.459, 5.071, 13.164], [2.828, 7.73, 5.507], [3.059, 2.506, 7.336], [2.815, 0.906, 7.565], [6.75, 0.026, 11.729], [0.972, 8.094, 14.291], [3.864, 7.798, 17.071], [9.204, 9.839, 15.427], [5.351, 4.427, 15.265], [0.498, 5.523, 22.459], [0.571, 1.56, 14.393], [7.704, 6.462, 18.716], [2.399, 9.281, 17.482], [2.249, 8.187, 21.355], [7.496, 5.524, 22.459], [9.563, 0.465, 18.141], [9.212, 8.104, 19.233], [7.498, 6.776, 20.876], [5.727, 2.336, 19.113], [9.247, 8.187, 21.358], [3.808, 2.396, 16.974], [7.495, 4.052, 21.072], [5.744, 2.936, 21.362], [0.496, 9.302, 21.072], [9.245, 4.376, 22.887], [7.498, 0.271, 22.465], [7.495, 1.525, 20.884], [4.234, 4.783, 18.118], [0.497, 0.27, 22.466], [5.751, 9.624, 22.887], [2.247, 4.374, 22.889], [9.057, 9.204, 17.312], [1.993, 0.322, 18.696], [7.5, 9.305, 21.068], [1.889, 5.782, 17.908], [7.649, 1.558, 18.567], [5.7, 7.575, 19.061], [5.742, 1.568, 22.838], [7.197, 10.155, 17.964], [2.245, 6.816, 22.827], [0.48, 1.783, 18.682], [5.747, 6.819, 22.829], [3.996, 5.523, 22.458], [2.295, 1.876, 15.393], [3.993, 4.05, 21.069], [9.245, 9.622, 22.89], [9.248, 1.566, 22.838], [0.448, 9.913, 14.257], [9.489, 5.613, 18.461], [3.849, 6.597, 18.708], [2.244, 1.564, 22.84], [0.432, 6.855, 18.782], [5.744, 4.378, 22.884], [5.774, 8.878, 17.218], [4.334, 10.201, 17.898], [1.95, 10.14, 12.784], [2.245, 2.933, 21.364], [0.496, 6.775, 20.874], [3.997, 6.776, 20.874], [2.249, 9.621, 22.885], [7.091, 2.214, 16.784], [9.249, 6.817, 22.831], [6.858, 4.95, 17.909], [2.306, 7.985, 19.258], [0.496, 1.523, 20.882], [2.31, 2.803, 19.304], [2.228, 3.79, 14.726], [9.245, 2.936, 21.363], [3.858, 1.431, 18.774], [3.994, 1.524, 20.882], [5.75, 8.187, 21.355], [9.22, 2.725, 19.245], [3.999, 0.271, 22.465], [4.001, 9.303, 21.071], [5.975, 9.164, 15.34], [5.64, 3.704, 17.005], [0.497, 4.05, 21.072], [2.482, 3.936, 17.691], [3.586, 1.397, 13.8], [5.445, 5.054, 12.414], [2.556, 7.779, 12.436], [3.503, 6.428, 14.045], [3.902, 4.534, 13.872], [1.526, 6.15, 15.335], [0.599, 3.351, 13.608], [1.95, 10.319, 15.844], [5.863, 6.71, 14.262], [7.211, 0.675, 14.656], [1.096, 2.626, 17.011], [0.499, 8.303, 17.297], [7.599, 7.701, 17.104], [0.099, 7.244, 11.767], [9.991, 1.271, 11.598]]}, "structure_after_r2SCAN": {"cell_angstrom": [10.5, 10.5, 28.0], "elements": "O O O Si O Si O Si O O O Si Si O Si O Si O O Si O O O Si Si O O O Si Si O Si O Si O Si O Si O Si O O Si O Si O O O O Si O O O O O O O O O O Si O Si O Si O O O O O Si O O O O O Hf O Hf Hf Hf Hf O O O O Hf O O Hf O O Hf O O Hf O O Hf O O O Hf O O O O Hf O Hf Hf O O O Hf O Hf O Hf O Hf O O Hf O O O O O O O O O O Hf Hf O Hf O Hf O O Hf O Mg O O Sr O Mg Sr Mg O Sr Sr O O O O Mg", "tags": "0001011001011100000101101101110001101010100110110100101011000011010100011111211122112121222222122211211121212212221112121112222121121121221221121111111111111111", "positions_angstrom": [[5.747, 2.725, 7.454], [1.735, 3.892, 5.485], [0.318, 4.396, 7.632], [6.313, 3.044, 8.925], [6.294, 5.914, 7.314], [5.016, 3.818, 11.429], [0.887, 2.613, 11.783], [0.259, 4.372, 6.004], [9.318, 0.576, 5.224], [10.092, 4.982, 10.329], [5.131, 6.697, 5.218], [9.957, 8.606, 11.113], [0.75, 4.835, 9.149], [3.005, 1.385, 10.926], [8.843, 1.992, 5.884], [10.344, 5.91, 5.601], [7.461, 5.685, 8.416], [9.013, 8.357, 5.864], [1.593, 8.544, 7.588], [5.696, 9.362, 11.292], [6.5, 4.325, 5.263], [5.534, 9.063, 9.713], [9.827, 9.737, 12.254], [5.953, 2.95, 5.865], [1.556, 7.956, 9.062], [6.268, 7.924, 11.89], [3.918, 0.04, 8.45], [1.862, 3.753, 9.664], [9.846, 5.709, 11.805], [4.215, 8.964, 8.778], [9.634, 3.344, 5.394], [9.035, 6.769, 6.066], [1.346, 0.962, 8.256], [3.157, 0.45, 12.289], [4.283, 9.739, 11.978], [6.416, 5.857, 5.685], [0.51, 8.827, 9.913], [2.049, 9.017, 6.105], [6.898, 1.791, 9.763], [10.226, 0.905, 8.287], [6.92, 6.425, 9.728], [4.352, 7.884, 7.557], [3.193, 3.701, 6.213], [1.392, 6.349, 9.088], [7.453, 7.142, 11.041], [0.735, 9.336, 5.248], [3.028, 8.301, 9.721], [3.375, 3.736, 11.79], [9.304, 1.963, 7.453], [7.02, 1.615, 11.38], [8.743, 6.346, 7.638], [9.842, 10.011, 7.56], [8.241, 6.084, 11.984], [4.4, 3.028, 5.3], [8.479, 8.286, 10.544], [3.531, 5.275, 6.694], [5.148, 3.766, 9.807], [5.742, 2.446, 11.98], [7.236, 1.981, 5.549], [2.794, 10.474, 6.213], [9.833, 9.723, 5.96], [7.792, 6.409, 5.11], [2.232, 2.844, 10.977], [8.314, 1.895, 12.264], [3.943, 6.858, 6.321], [9.781, 0.934, 9.789], [7.516, 4.09, 8.733], [10.378, 5.01, 13.124], [2.828, 7.73, 5.507], [3.059, 2.506, 7.336], [2.815, 0.906, 7.565], [6.721, 0.019, 11.712], [1.005, 7.985, 14.116], [3.816, 7.578, 16.832], [9.151, 9.633, 15.233], [5.295, 4.211, 15.068], [0.425, 5.241, 22.206], [0.477, 1.409, 14.19], [7.63, 6.227, 18.453], [2.341, 9.056, 17.232], [2.176, 7.906, 21.101], [7.424, 5.242, 22.206], [9.488, 0.225, 17.893], [9.14, 7.86, 18.985], [7.426, 6.494, 20.622], [5.652, 2.091, 18.872], [9.174, 7.905, 21.104], [3.735, 2.168, 16.736], [7.423, 3.77, 20.818], [5.672, 2.654, 21.108], [0.424, 9.02, 20.818], [9.173, 4.094, 22.633], [7.426, -0.01, 22.212], [7.422, 1.243, 20.63], [4.16, 4.55, 17.878], [0.424, -0.011, 22.212], [5.679, 9.342, 22.634], [2.174, 4.092, 22.636], [8.982, 8.964, 17.088], [1.924, 0.075, 18.462], [7.427, 9.023, 20.815], [1.826, 5.555, 17.678], [7.584, 1.311, 18.333], [5.637, 7.342, 18.829], [5.669, 1.286, 22.585], [7.134, 9.912, 17.755], [2.173, 6.534, 22.574], [0.405, 1.532, 18.441], [5.674, 6.537, 22.576], [3.923, 5.242, 22.204], [2.223, 1.707, 15.189], [3.921, 3.768, 20.816], [9.172, 9.341, 22.636], [9.176, 1.284, 22.585], [0.396, 9.768, 14.099], [9.42, 5.409, 18.135], [3.787, 6.363, 18.457], [2.172, 1.282, 22.587], [0.363, 6.621, 18.528], [5.672, 4.096, 22.63], [5.702, 8.67, 16.989], [4.257, 9.982, 17.652], [1.86, 10.057, 12.556], [2.172, 2.651, 21.111], [0.424, 6.493, 20.621], [3.925, 6.494, 20.621], [2.177, 9.34, 22.632], [7.034, 1.978, 16.556], [9.177, 6.535, 22.578], [6.779, 4.71, 17.693], [2.241, 7.748, 19.005], [0.424, 1.242, 20.629], [2.237, 2.564, 19.052], [2.132, 3.649, 14.627], [9.172, 2.654, 21.11], [3.776, 1.198, 18.529], [3.921, 1.243, 20.629], [5.677, 7.906, 21.102], [9.15, 2.477, 19.003], [3.926, -0.011, 22.212], [3.929, 9.022, 20.818], [5.911, 9.009, 15.132], [5.571, 3.458, 16.784], [0.424, 3.769, 20.819], [2.403, 3.714, 17.43], [3.512, 1.287, 13.626], [5.43, 5.07, 12.275], [2.605, 7.683, 12.333], [3.44, 6.274, 13.953], [3.802, 4.394, 13.764], [1.396, 6.005, 15.141], [0.473, 3.256, 13.524], [1.898, 10.165, 15.645], [5.822, 6.532, 14.167], [7.214, 0.503, 14.445], [0.996, 2.402, 16.795], [0.435, 8.077, 17.051], [7.513, 7.465, 16.838], [0.064, 7.183, 11.695], [10.026, 1.195, 11.594]]}, "run_times": ["melt and quench of 2 cells with the learned potential PET-MAD, 64 runs (160 atoms): 1,977 to 6,755 s each on 4 vCPUs (AMD EPYC, Intel Xeon).", "r²SCAN relaxation, 128 runs (160 atoms): 87 to 1,146 s each on 16 vCPUs (AMD EPYC, Intel Xeon).", "HSE06 single point, 4 runs (160 atoms): 406 to 487 s each on 16 vCPUs (AMD EPYC)."]}